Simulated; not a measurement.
{"formula": "Nb4V2Si5", "space_group": "Ibam", "property": "plasma frequency and Fermi velocity", "method": {"name": "r²SCAN", "program": "The DFT code and BoltzTraP2 26.3.1", "known_error": "In our tests on 28 metals, its plasma frequencies missed the measured ones by 13% in the median and were mostly too high, most of all in the magnets Fe and FeSn, at 1.7 and 2.6 times the measured."}, "notes": ["BoltzTraP2 interpolated the bands from 15568 irreducible k-points. The sums over the Fermi surface are at 300 K, without spin–orbit coupling. The plasma frequency is Drude's, unscreened. All electrons are taken to have one mean free path λ, which isn't calculated. Correlations that make electrons heavier are left out."], "structure": {"cell": {"a": 7.859, "b": 16.395, "c": 4.986}, "sites": [["Nb", "8j", 0.1143, 0.1436, 0], ["Nb", "8j", 0.2453, 0.4359, 0], ["V", "8g", 0, 0.3088, 0.25], ["Si", "4a", 0, 0, 0.25], ["Si", "8j", 0.0831, 0.5671, 0], ["Si", "8j", 0.2055, 0.7826, 0]], "relaxed_in": "r²SCAN", "starting_structure": "a calculated one from the Materials Project"}, "values": {"plasma_frequency_eV": 2.66, "rms_fermi_velocity_1e5_m_per_s": 2.62, "resistivity_times_mean_free_path_1e-16_ohm_m2": 20.0, "lowest_plasma_frequency_eV": 2.04, "highest_plasma_frequency_eV": 3.13, "resistivity_times_mean_free_path_along_best_axis_1e-16_ohm_m2": 15.9, "resistivity_times_mean_free_path_along_worst_axis_1e-16_ohm_m2": 29.4}, "ground_state": {"method": "r²SCAN", "program": "dft", "energy_above_hull_meV_per_atom": 0, "magnetic_order": "none"}, "notes_on_the_results": {"notes": ["The plasma frequency is 3.13 eV along c, 2.71 along a and 2.04 along b, with a root mean square of 2.66. On their own k-mesh, these sums have 0.58 states per eV and atom at the Fermi level.", "The resistivity times λ is 15.9 × 10⁻¹⁶ Ω m² along c, 18.9 along a and 29.4 along b, with a harmonic mean of 20.0."]}, "run_times": {"this_property": ["r²SCAN single point with band energies, 35 runs (22 atoms, 135 k-points): from 15 s (bands at 51 k-points) to 84 s (bands at 973 k-points) on 16 vCPUs (AMD EPYC), summing to 31 min.", "BoltzTraP2, band interpolation and Boltzmann transport, 5 runs (22 atoms, 10 bands): from 3 s (51 irreducible k-points) to 19 s (2,002 irreducible k-points) on 4 vCPUs (Intel Xeon), summing to 33 s.", "BoltzTraP2, band interpolation and Boltzmann transport, 2 runs (22 atoms, 10 bands): 86 s (5,617 irreducible k-points) and 18 min (15,568 irreducible k-points) on 32 vCPUs.", "Together these used 19 vCPU-hours."]}}